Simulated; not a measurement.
{"formula": "HgBiSb", "space_group": "C2/m", "property": "orbital make-up of the electronic states", "method": {"name": "r²SCAN+rVV10, with Löwdin's projections of the states", "program": "our DFT code", "known_error": "In our tests on 61 crystals, our DFT code and VASP agreed within 0.05 eV on a centre and 1 point on a share nine times in ten, but another choice of orbitals often changes a share by 10 to 60% of itself, and typically moves a centre by 0.1 eV, or by 0.3 for an early metal's d and 0.7 for a metal's p."}, "notes": ["Our DFT code projects the states on free atoms' orbitals, made orthogonal by Löwdin's method, and our own script averages over energy, so counts and shares are approximate.", "A shell's centre is the mean energy of the middle 80% of its filled states, over all its element's atoms, and its marks are the means around their 10% and 90% points. Its count includes its share of the bonds, so a formally empty shell has one too.", "Energies are from the Fermi level, and states are counted down to −17 eV. A shell may have gaps between its marks, so its centre is a mean and needn't be a level. Weight in a distant band can pull a mark far out, and the centre too.", "Densities of states are of both spins, and are converged to about 5%, except beside narrow peaks and in dips. Those at the Fermi level are averaged over about 0.1 eV, so beside a steep edge they take in its tail.", "These states are calculated without spin–orbit coupling, which would split Bi 6p, Hg 5d and Sb 5p."], "caution": "Some of these results are doubtful; see the notes after them.", "structure": {"cell": {"a": 6.333, "b": 6.272, "c": 9.143, "beta": 91.08}, "sites": [["Hg", "4i", 0.2505, 0, 0.0137], ["Bi", "4i", 0.2221, 0, 0.6798], ["Sb", "4i", 0.2519, 0, 0.3338]], "relaxed_in": "r²SCAN+rVV10", "starting_structure": "a calculated one from the Alexandria database"}, "values": {"filled_shells": {"Hg 5d": {"electrons_per_atom": 10.0, "centre_eV": -7.29, "lower_mark_eV": -7.9, "upper_mark_eV": -6.7}, "Bi 6s": {"electrons_per_atom": 1.9, "centre_eV": -11.06, "lower_mark_eV": -12.6, "upper_mark_eV": -5.3}, "Bi 6p": {"electrons_per_atom": 3.0, "centre_eV": -3.24, "lower_mark_eV": -8.1, "upper_mark_eV": -1.0}, "Sb 5s": {"electrons_per_atom": 1.8, "centre_eV": -9.1, "lower_mark_eV": -11.9, "upper_mark_eV": -4.4}, "Sb 5p": {"electrons_per_atom": 3.5, "centre_eV": -2.71, "lower_mark_eV": -7.4, "upper_mark_eV": -0.6}}, "states_at_the_fermi_level_per_eV_per_atom": 0.22, "mean_states_per_eV_per_atom_in_ranges_from_the_fermi_level": {"−1.5 to 0 eV": 0.44, "−0.3 to 0 eV": 0.31, "0 to 0.3 eV": 0.3, "0 to 1.5 eV": 0.45}, "shares_at_the_fermi_level_percent": {"Sb 5p": 26, "Bi 6p": 26, "Bi 6s": 2, "Sb 5s": 2, "Hg 5d": 1, "the rest": 44}, "states_at_the_fermi_level_per_eV_per_atom_of_its_element": {"Hg 5d": 0.005, "Bi 6s": 0.015, "Bi 6p": 0.17, "Sb 5s": 0.012, "Sb 5p": 0.17}}, "ground_state": {"method": "r²SCAN+rVV10", "program": "our DFT code", "energy_above_hull_meV_per_atom": 61, "magnetic_order": "none"}, "notes_on_the_results": {"notes": ["Within 1.5 eV of the Fermi level the density of states, per eV and atom and averaged over about 0.1 eV, is highest (0.53) at +1.20 eV. Within 1.5 eV of the Fermi level it is lowest (0.21) at −0.05 eV.", "The rest of the states lies in shells that aren't named, such as most elements' outer s, or in no orbital, as between the atoms. At the Fermi level it is so large that the named shells are a poor description. Most metals' empty p shells aren't projected on, so their neighbours' counts and shares take in part of that weight.", "The remaining notes are on the crystal's structure and ground state.", "Spin–orbit coupling takes the ground state's density of states at the Fermi level from 0.22 to 0.29 per eV per atom."]}, "run_times": {"this_property": ["Our DFT code, r²SCAN+rVV10 single point with density of states (6 atoms, 256 k-points, 1,800-point k-mesh for the density of states): 66 s on 4 vCPUs (AMD EPYC)."]}}